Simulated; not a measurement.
{"formula": "ZnGeP2", "space_group": "P-4m2", "property": "dielectric response", "method": {"name": "r²SCAN perturbation theory, at 0 K", "program": "dft", "known_error": "In our tests against measurements, in r²SCAN, electronic permittivities of main-group and closed-shell compounds were typically 4% too high (65 crystals), and static ones under 20 were 4% off (85, mostly measured at room temperature)."}, "notes": ["In our tests on crystals that have gaps under 1.5 eV and no Pb or Bi, the electronic permittivity was up to 40% off.", "The indices and the reflectance, at normal incidence, hold well below the gap and above the vibrations, and the polarisability is by Clausius and Mossotti's relation. A single permittivity is a mean over directions, and the single index and the reflectance follow from the mean electronic permittivity. The principal indices are listed lowest first, and the birefringence is their spread.", "Tensors have x along a and y in the plane of a and b, and a Born tensor is that of the atom at its site's listed position, with a row for each direction of the field.", "The listed frequencies are harmonic, at Γ and transverse, with each degenerate set given once. Stability away from Γ wasn't calculated.", "The static permittivity is for a cell that keeps its shape, so it leaves out any part from a piezoelectric strain."], "caution": "Some of these results are doubtful; see the notes after them.", "values": {"static_permittivity": 12.7, "electronic_permittivity": 11.1, "ionic_permittivity": 1.63, "refractive_index": 3.33, "principal_refractive_indices": [3.313, 3.313, 3.355], "birefringence": 0.041, "reflectance_below_the_gap": 0.289, "electronic_polarisability_Å3_per_formula_unit": 14.6, "static_permittivity_tensor": [[12.7, 0, 0], [0, 12.7, 0], [0, 0, 12.8]], "electronic_permittivity_tensor": [[11.0, 0, 0], [0, 11.0, 0], [0, 0, 11.3]], "born_charges_e": [{"site": "Zn", "mean": 1.5, "tensor": [[1.37, 0, 0], [0, 1.37, 0], [0, 0, 1.74]]}, {"site": "Ge", "mean": 2.17, "tensor": [[2.33, 0, 0], [0, 2.33, 0], [0, 0, 1.85]]}, {"site": "P", "mean": -1.83, "tensor": [[-2.18, 0, 0], [0, -1.52, 0], [0, 0, -1.8]]}], "infrared_active_frequencies_cm-1": [102, 227, 341, 354, 379], "permittivity_that_each_adds": [0.0, 0.13, 0.2, 0.91, 0.39], "other_optical_frequencies_cm-1": [365], "highest_polar_longitudinal_frequency_cm-1": 399}, "measured": ["Measured on ZnGeP2 (chalcopyrite, I-42d): electronic permittivity 10.07.", "Measured on ZnGeP2 (I-42d): highest zone-centre phonon 399 cm⁻¹ (optical phonon spectroscopy).", "Measured on ZnGeP2 (chalcopyrite, I-42d): refractive index 3.09.", "Measured on ZnGeP2 (chalcopyrite, I-42d): refractive index 3.1 (mid-infrared).", "Measured on ZnGeP2 (I-42d): refractive index 3.14 (at 2300 nm).", "Measured on ZnGeP2 (I-42d): size of the birefringence 0.039 (single crystal, positive (ne > no)).", "Measured on ZnGeP2 (chalcopyrite, I-42d): static permittivity 11.48."], "structure": {"cell": {"a": 3.806, "c": 5.483}, "sites": [["Zn", "1a", 0, 0, 0], ["Ge", "1c", 0.5, 0.5, 0.5], ["P", "2g", 0, 0.5, 0.247]], "relaxed_in": "r²SCAN", "starting_structure": "a calculated one from the Materials Project"}, "ground_state": {"method": "r²SCAN", "program": "dft", "energy_above_hull_meV_per_atom": 28, "magnetic_order": "none"}, "notes_on_the_results": {"notes": ["The k-mesh may be coarse for the vibrations. It wasn't refined further, since a small error in their forces would change the static permittivity by under 4%.", "The least direct gap is only 0.63 eV in r²SCAN, whose gaps are usually too narrow, so the electronic permittivity and the figures that follow from it may be too large. In our tests r²SCAN's ε∞ was 7% above measurement in GaAs, but 29% in Cu₂O, whose band edge has d states.", "Of the 1.63 that the ions add to the mean permittivity, 0.91 comes from the vibration at 354 cm⁻¹ (kinetic energy 72% P and 27% Ge), 0.39 from that at 379 cm⁻¹ (62% P and 36% Ge) and 0.20 from that at 341 cm⁻¹ (77% P and 23% Zn). The lowest vibration that adds 0.1 or more is at 227 cm⁻¹ (66% Zn and 28% Ge), and adds 0.13. The polar vibrations' mean frequency, weighted by what each adds and taken over inverse squares, is 338 cm⁻¹.", "The lowest optical vibration's kinetic energy is 43% Zn, 37% Ge and 20% P, and the highest one's 62% P and 36% Ge.", "The remaining notes are on the crystal's structure and ground state.", "The crystal lies 28 meV per atom above another structure of this formula, a measured one (COD 2310649) in space group I-42d.", "In r²SCAN, a gap as narrow as this crystal's is often half the real one, or less."]}, "run_times": {"this_property": ["r²SCAN DFPT Γ-point phonons, permittivity and Born charges with their ground state (4 atoms, 490 k-points, further k-points of its own for the field's response): 25 s on 16 vCPUs (AMD EPYC)."]}}